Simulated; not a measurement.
{"formula": "CsLi2TaSe4", "space_group": "Ama2", "property": "relaxed structure and formation energy", "method": {"name": "r²SCAN+rVV10", "program": "dft"}, "notes": ["A learned potential took the relaxation's first steps, and DFT finished it. No distortion of lower symmetry was looked for, except any that an order of spins or orbitals brings, so the crystal may be unstable against one.", "The values with spin–orbit coupling rest on a further run, with no atom moved. All the others leave it out.", "The hull is built from a list of measured and predicted phases of these elements, in the same method. Most of those were relaxed by a learned potential and then loosely by DFT, which in a few left the potential's cell as it was.", "In our tests the cohesive energies of 22 transition metals missed by 0.4 eV per atom on average, and a compound carries its elements' errors in proportion.", "A label such as Li1 counts that element's sites, in the structure's order.", "The formation energy is relative to bcc Cs, bcc Li, bcc Ta and trigonal Se.", "Our list of phases has no other structure of this formula, so none was compared.", "The gap in r²SCAN+rVV10 is typically 20 to 30% too narrow, by our tests."], "values": {"formation_energy_eV_per_atom": -1.259, "energy_above_hull_meV_per_atom": 10, "cohesive_energy_eV_per_atom": 4.16, "band_gap_eV": 2.47, "gap_is_direct": false, "least_direct_gap_eV": 2.56, "density_g_per_cm3": 4.39, "volume_Å3_per_atom": 30.42, "magnetic_order": "none", "formation_energy_with_spin_orbit_eV_per_atom": -1.259, "band_gap_with_spin_orbit_eV": 2.46, "least_direct_gap_with_spin_orbit_eV": 2.52, "dimensions_of_bonding": 3, "is_polar": true, "nearest_neighbours_Å": {"Ta–Se": 2.37, "Li–Se": 2.57, "Cs–Se": 3.74}, "neighbours": {"Cs": "11 Se at 3.74 to 4.44 Å and 1 Ta at 4.28 Å [2 more Se at 5.20 Å]", "Li1 and Li2": "4 Se at 2.57 to 2.58 Å [LiSe₄, with angles of 98 to 131°]", "Ta": "4 Se (1 at 2.37, 2 at 2.40 and 1 at 2.41 Å) [TaSe₄ tetrahedron]", "Se1": "1 Ta at 2.37 Å, 1 Li at 2.57 Å and 4 Cs (1 at 3.74, 1 at 3.81 and 2 at 4.01 Å)", "Se2": "1 Ta at 2.41 Å, 3 Li (1 at 2.57 and 2 at 2.58 Å) and 1 Cs at 3.92 Å", "Se3": "1 Ta at 2.40 Å, 2 Li at 2.57 Å and 3 Cs (1 at 3.82, 1 at 3.98 and 1 at 4.44 Å)"}, "shortest_distances_of_other_pairs_Å": {"Li–Ta": 3.08, "Li–Li": 3.97}, "lowest_mixture_of_other_formulas": [{"formula": "CsTaSe3", "space_group": "Pnma", "share_of_atoms": 0.625, "formation_energy_eV_per_atom": -1.178, "structure_is_from": "the Materials Project"}, {"formula": "Li2Se", "space_group": "Fm-3m", "share_of_atoms": 0.375, "formation_energy_eV_per_atom": -1.42, "structure_is_from": "the Materials Project"}], "energy_above_that_mixture_meV_per_atom": 10}, "structure": {"cell": {"a": 7.947, "b": 19.918, "c": 6.15}, "sites": [["Cs", "4b", 0.25, 0.1819, 0], ["Li", "4a", 0, 0, 0.3112], ["Li", "4b", 0.25, 0.3943, 0.2543], ["Ta", "4b", 0.25, 0.3829, 0.755], ["Se", "4b", 0.25, 0.2915, 0.5071], ["Se", "4b", 0.25, 0.4858, 0.5482], ["Se", "8c", 0.0057, 0.3823, 0.9841]], "relaxed_in": "r²SCAN+rVV10", "before_relaxation": {"source": "a guess, made by putting other elements into another crystal's structure, and relaxing or resizing it with learned potentials", "space_group": "Ama2", "cell": {"a": 8.131, "b": 20.096, "c": 6.199}, "sites": [["Cs", "4b", 0.25, 0.1839, 0], ["Li", "4a", 0, 0, 0.2987], ["Li", "4b", 0.25, 0.3929, 0.2493], ["Ta", "4b", 0.25, 0.3836, 0.7483], ["Se", "4b", 0.25, 0.2923, 0.5045], ["Se", "4b", 0.25, 0.4854, 0.5415], ["Se", "8c", 0.0106, 0.3826, 0.9749]]}}, "notes_on_the_results": {"notes": ["Through its 4 Se, Li1 shares edges with 2 Ta, and corners with 6 Li (Li–Se–Li 101 to 121°). Through its 4 Se, Li2 shares edges with 2 Ta, and corners with 4 Li (Li–Se–Li 101 to 121°). Through its 4 Se, Ta shares edges with 4 Li. That count leaves out Cs.", "The relaxed crystal is itself among the listed phases, one built by analogy with a form of CsAg₂TaSe₄.", "No moments survive from a start with parallel spins.", "The band gap is indirect, from the zone-boundary point k = (0, 1, 0) to Γ. The least direct gap lies at the zone-boundary point k = (0, 1, 0). Here k is in the reciprocal axes of the conventional cell."], "on_the_method": {"known_error": "On compounds with a large volume per atom in our tests, it missed measured formation enthalpies by 0.06 eV per atom and volumes by 1.7% on average. Its competing phases and elements may have used any of our builds. Put on one zero, their energies agreed within 0.13 meV per atom in nine of ten, but about one magnetic run in fifty ended in another state."}}, "run_times": {"relaxation_and_ground_state": ["The learned potential PET-MAD, first guess at the structure, which DFT may not use (16 atoms): 18 s on 4 vCPUs (AMD EPYC).", "r²SCAN+rVV10 single point, 3 runs (16 atoms): from 21 s (20 k-points) to 67 s (72 k-points) on 4 vCPUs (Intel Xeon), summing to 2.5 min.", "r²SCAN+rVV10 relaxation (16 atoms, 24 k-points, 5 steps): 13 s on 16 vCPUs (Intel Xeon).", "r²SCAN+rVV10 single point with band energies (16 atoms, 24 k-points, bands at 49 k-points): 12 s on 16 vCPUs (AMD EPYC).", "r²SCAN+rVV10 single point with band energies (16 atoms, 24 k-points, bands at 8 k-points): 28 s on 4 vCPUs (Intel Xeon).", "r²SCAN+rVV10+SOC single point with band energies (16 atoms, 20 k-points, bands at 11 k-points): 17 s on 16 vCPUs (AMD EPYC).", "Together these used 24 vCPU-minutes."]}}